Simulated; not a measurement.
{"formula": "Zr2Ru3Ga2", "space_group": "C2/m", "property": "plasma frequency and Fermi velocity", "method": {"name": "r²SCAN", "program": "The DFT code and BoltzTraP2 26.3.1", "known_error": "In our tests on 28 metals, its plasma frequencies missed the measured ones by 13% in the median and were mostly too high, most of all in the magnets Fe and FeSn, at 1.7 and 2.6 times the measured."}, "notes": ["BoltzTraP2 interpolated the bands from 10373 irreducible k-points. The sums over the Fermi surface are at 300 K, without spin–orbit coupling. The plasma frequency is Drude's, unscreened. All electrons are taken to have one mean free path λ, which isn't calculated. Correlations that make electrons heavier are left out."], "structure": {"cell": {"a": 7.904, "b": 4.515, "c": 7.479, "beta": 120.97}, "sites": [["Zr", "4i", 0.2501, 0, 0.8338], ["Ru", "2a", 0, 0, 0], ["Ru", "4i", 0.4692, 0, 0.2771], ["Ga", "4i", 0.1952, 0, 0.3906]], "relaxed_in": "r²SCAN", "starting_structure": "a calculated one from the Alexandria database"}, "values": {"plasma_frequency_eV": 3.07, "rms_fermi_velocity_1e5_m_per_s": 3.21, "resistivity_times_mean_free_path_1e-16_ohm_m2": 18.7, "lowest_plasma_frequency_eV": 2.39, "highest_plasma_frequency_eV": 3.9, "resistivity_times_mean_free_path_along_best_axis_1e-16_ohm_m2": 12.2, "resistivity_times_mean_free_path_along_worst_axis_1e-16_ohm_m2": 28.9}, "ground_state": {"method": "r²SCAN", "program": "dft", "energy_above_hull_meV_per_atom": 85, "magnetic_order": "none"}, "notes_on_the_results": {"notes": ["The plasma frequency is 3.90 eV at 4° from [101], 2.72 along [10−1] and 2.39 along b, with a root mean square of 3.07. On their own k-mesh, these sums have 0.57 states per eV and atom at the Fermi level.", "The resistivity times λ is 12.2 × 10⁻¹⁶ Ω m² at 11° from [101], 22.8 at 7° from [10−1] and 28.9 along b, with a harmonic mean of 18.7."]}, "run_times": {"this_property": ["r²SCAN single point with band energies, 15 runs (7 atoms, 405 k-points): from 8 s (bands at 172 k-points) to 23 s (bands at 1,868 k-points) on 16 vCPUs (AMD EPYC), summing to 4.0 min.", "BoltzTraP2, band interpolation and Boltzmann transport, 3 runs (7 atoms, 3 bands): from 4 s (172 irreducible k-points) to 10 s (1,272 irreducible k-points) on 4 vCPUs (AMD EPYC), summing to 19 s.", "BoltzTraP2, band interpolation and Boltzmann transport, 2 runs (7 atoms, 3 bands): 31 s (3,736 irreducible k-points) and 5.2 min (10,373 irreducible k-points) on 32 vCPUs (Intel Xeon).", "Together these used 4.1 vCPU-hours."]}}